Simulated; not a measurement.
{"formula": "La2P4O13", "space_group": "C2/c", "property": "effective masses", "method": {"name": "r²SCAN without spin–orbit coupling or phonons, as the bare bands' conductivity masses, averaged over each edge's carriers at 300 K", "program": "The DFT code and BoltzTraP2 26.3.1"}, "notes": ["A carrier's mass is the harmonic mean over directions.", "The distance to the next band is the least at one k-point, among the states within 0.1 eV of the edge.", "A density-of-states mass gives the effective density of states at 300 K, and can lie under the conductivity mass where a band isn't parabolic.", "Values are capped at 50 mₑ. A heavier mass is only rough, and the interpolation's noise can make it far too light.", "Coordinates of k are in the reciprocal axes of the conventional cell.", "The remaining notes are on the crystal's structure and ground state.", "The gap in r²SCAN is typically 20 to 30% too narrow, by our tests."], "caution": "Some of these results are doubtful; see the notes after them.", "values": {"electron_mass_mₑ": "over 50", "electron_masses_by_direction_mₑ": {"along a": 48, "along b": "over 50", "normal to the ab plane": "over 50"}, "electron_density_of_states_mass_mₑ": 29, "effective_density_of_conduction_states_at_300_K_per_cm3": 4e+21, "conduction_bottom_at": "zone-boundary point k = (1, 0, 0)", "distance_to_the_next_conduction_band_eV": 0.0, "hole_mass_mₑ": 3.6, "hole_masses_by_direction_mₑ": {"along b": 1.8, "along c": 3.6, "normal to the bc plane": "over 50"}, "hole_density_of_states_mass_mₑ": 5.4, "effective_density_of_valence_states_at_300_K_per_cm3": 3.2e+20, "valence_top_at": "Γ", "distance_to_the_next_valence_band_eV": 0.0}, "structure": {"cell": {"a": 12.155, "b": 7.043, "c": 13.385, "beta": 105.49}, "sites": [["La", "8f", 0.1875, 0.0049, 0.0512], ["P", "8f", 0.0073, 0.3444, 0.8617], ["P", "8f", 0.2329, 0.487, 0.6591], ["O", "4e", 0, 0.7449, 0.25], ["O", "8f", 0.0008, 0.1784, 0.5685], ["O", "8f", 0.1003, 0.4778, 0.6573], ["O", "8f", 0.1073, 0.4726, 0.8947], ["O", "8f", 0.2001, 0.0088, 0.2296], ["O", "8f", 0.2421, 0.1804, 0.4034], ["O", "8f", 0.2449, 0.3356, 0.0977]], "relaxed_in": "r²SCAN", "starting_structure": "a calculated one from the Alexandria database"}, "ground_state": {"method": "r²SCAN", "program": "dft", "energy_above_hull_meV_per_atom": 10, "magnetic_order": "none"}, "notes_on_the_results": {"notes": ["Electrons, whose edge lies at the zone-boundary point k = (1, 0, 0): 47.8 mₑ along a, 67 along b and 470 normal to the ab plane, with a harmonic mean of 79. Their density-of-states mass, with all bands and valleys, is 29.3 mₑ. At the edge's own wavevector, the next band lies 0.01 eV higher. Among the states within 0.1 eV of the edge, that vertical distance falls to zero.", "Holes, whose edge lies at Γ: 1.81 mₑ along b, 3.63 along c and 140 normal to the bc plane, with a harmonic mean of 3.60. Their density-of-states mass, with all bands and valleys, is 5.44 mₑ. At the edge's own wavevector, the next band lies 0.27 eV lower. Among the states within 0.1 eV of the edge, that vertical distance falls to zero.", "HSE06 puts the conduction bottom at Γ, so the electrons' masses may differ from these.", "The remaining notes are on the crystal's structure and ground state.", "Learned potentials relaxed some other structures of this formula and put them higher, and DFT didn't calculate them, so one may still be lower."], "on_the_method": {"known_error": "We have no test on bands as narrow as its electrons' and holes', whose masses depend strongly on the functional, and whose real carriers often hop as small polarons."}}, "run_times": {"this_property": ["r²SCAN single point with band energies, 6 runs (38 atoms, 24 k-points): from 13 s (bands at 24 k-points) to 83 s (bands at 209 k-points) on 16 vCPUs (AMD EPYC), summing to 5.0 min.", "BoltzTraP2, band interpolation and Boltzmann transport (38 atoms, 34 bands, 477 irreducible k-points): 30 s on 4 vCPUs (AMD EPYC).", "Together these used 82 vCPU-minutes."]}}